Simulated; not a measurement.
{"formula": "LaYAu2Ga2", "space_group": "P-3m1", "property": "plasma frequency and Fermi velocity", "method": {"name": "r²SCAN", "program": "The DFT code and BoltzTraP2 26.3.1", "known_error": "In our tests on 28 metals, its plasma frequencies missed the measured ones by 13% in the median and were mostly too high, most of all in the magnets Fe and FeSn, at 1.7 and 2.6 times the measured."}, "notes": ["BoltzTraP2 interpolated the bands from 1410 irreducible k-points. The sums over the Fermi surface are at 300 K, without spin–orbit coupling. The plasma frequency is Drude's, unscreened. All electrons are taken to have one mean free path λ, which isn't calculated. Correlations that make electrons heavier are left out."], "structure": {"cell": {"a": 4.54, "c": 7.491}, "sites": [["La", "1a", 0, 0, 0], ["Y", "1b", 0, 0, 0.5], ["Au", "2d", "1/3", "2/3", 0.2827], ["Ga", "2d", "1/3", "2/3", 0.7175]], "relaxed_in": "r²SCAN", "starting_structure": "a calculated one from the Alexandria database"}, "values": {"plasma_frequency_eV": 3.72, "rms_fermi_velocity_1e5_m_per_s": 5.19, "resistivity_times_mean_free_path_1e-16_ohm_m2": 20.5, "lowest_plasma_frequency_eV": 3.51, "highest_plasma_frequency_eV": 3.82, "resistivity_times_mean_free_path_along_best_axis_1e-16_ohm_m2": 19.2, "resistivity_times_mean_free_path_along_worst_axis_1e-16_ohm_m2": 21.2}, "ground_state": {"method": "r²SCAN", "program": "dft", "energy_above_hull_meV_per_atom": 26, "magnetic_order": "none"}, "notes_on_the_results": {"notes": ["The plasma frequency is 3.82 eV in the ab plane and 3.51 along c, with a root mean square of 3.72. On their own k-mesh, these sums have 0.44 states per eV and atom at the Fermi level.", "The resistivity times λ is 21.2 × 10⁻¹⁶ Ω m² in the ab plane and 19.2 along c, with a harmonic mean of 20.5."]}, "run_times": {"this_property": ["r²SCAN single point with band energies, 2 runs (6 atoms, 450 k-points): 14 s (bands at 80 k-points) and 20 s (bands at 202 k-points) on 4 vCPUs (AMD EPYC).", "r²SCAN single point with band energies, 5 runs (6 atoms, 450 k-points): from 9 s (bands at 320 k-points) to 19 s (bands at 1,410 k-points) on 16 vCPUs (AMD EPYC), summing to 68 s.", "BoltzTraP2, band interpolation and Boltzmann transport, 4 runs (6 atoms, 6 bands): from 8 s (202 irreducible k-points) to 19 s (1,410 irreducible k-points) on 4 vCPUs (Intel Xeon), summing to 46 s.", "Together these used 23 vCPU-minutes."]}}